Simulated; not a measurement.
{"subject": "Diffusion of In along the coincidence interface of Cu(111) with Ti(0001)", "series": ["Solutes and the host's own atoms diffusing along the coincidence interface of Cu(111) with Ti(0001), in which the moving element changes", "Diffusion of In along interfaces of Cu (fcc), in which the liner or cap changes"], "method": "Plane-wave PAW r²SCAN, at a cutoff of 450 eV, with no spin–orbit coupling, zero-point energy, tunnelling or entropy. The periodic cell has 120 sites and one defect, 8.8 Å from its images. Its size is fixed, as are the atoms at its second interface, 14.7 Å away through the Cu and 9.2 Å on the other side. The perfect crystal's cell has 108 sites, and meshes that are about as dense. A learned potential proposed the defect's forms and the hops between them, some of several atoms at once, from 4.5 Å into the Cu, where heights are negative, to 1.0 Å beyond the interface. The guest wasn't tried on the sites of the Ti or inside that, where it may lie lower. An optimiser of ours then relaxed on r²SCAN's forces the forms that might be lowest, and the forms and saddles of the lowest routes, aiming at 0.03 eV/Å, on 6 k-points and with a Gaussian smearing of 0.25 eV. Those runs had no spin. It passed by those of the host's hops that the potential, corrected by the case's DFT results, put about 0.3 eV or more under their route's top. For some lesser hop it found only a path that stays under the route's top, and no saddle. Hops in which atoms pass from site to site in a ring round the cell were left out. Each relaxed hop was traced from end to end, in steps that move no atom by more than about 1 Å, so a short one may have no points but its ends and its top. No frequencies were calculated. Each energy is a single point on 35 k-points, with a search for lower electronic states, extrapolated from a smearing of 0.15 eV. There the program solves a few k-points and interpolates to the rest, and the search's trials take a coarser mesh. The other methods are such single points on r²SCAN's deciding structures, on 35 k-points, scaled to their own volume of Cu: PBEsol (360 eV, lengths × 0.9964) and RPBE (360 eV, lengths × 1.0269). Lengths, charges and moments are r²SCAN's. A route is a chain of hops that carries In on without end, at least partly along the named direction, and its migration barrier is its highest point over that defect's lowest form. A guest and its vacancy or extra atom travel together, within about half the cell's width, so routes on which they part are left out. Each activation energy counts from the lowest state in its own cell, so where the interface binds the mover it can have a higher one than the crystal and still carry more. An activation energy adds the cost of forming that defect from the lowest state of In in the same cell, with the host's atoms taken from or given to the perfect crystal.", "known_errors": "In random cases without a gap, a second search, twice as hard and on another potential, changed the easiest direction's value by 0.03 eV on average (2% of the mean value), and by over 0.1 eV in 4 of 32, and the other direction's by 0.02 eV on average (1% of the mean value), and by over 0.1 eV in 3 of 32. In tests, mostly of metals' grain boundaries, a new search in a cell of about twice the area changed the easiest direction's value by 0.15 eV on average (8% of the mean value), and by over 0.1 eV in 7 of 12, and the other direction's by 0.13 eV on average (6% of the mean value), and by over 0.1 eV in 3 of 11. One ordered boundary or interface at 0 K isn't a real one, which is more disordered and has many routes.", "lab_check": "This sort missed its lab check, of activation energies along wires' interfaces. Differences between liners or caps were off by 0.39 eV, or 128% of their measured size. Real liners and caps are often amorphous, and ours are crystals.", "clean_interface": {"method": "r²SCAN", "surface_cells_of_wire_and_partner": [4, 3], "angle_between_their_shortest_lattice_vectors_deg": 30.0, "wire_strain_percent": 0, "partner_principal_strains_percent": [-0.6, -0.6], "wire_thickness_A": 14.7, "partner_thickness_A": 9.2, "wire_atoms_in_a_full_layer": 12, "wire_atoms_added_at_the_interface": 0, "wires_outer_layers": [{"atoms": 12, "spacing_from_the_partners_first_layer_A": 2.27}], "pairs_across_the_interface": {"Cu-Ti": {"shortest_A": 2.49, "within_3.5_A": {"pairs_per_nm2": 54.2, "mean_A": 2.88}}}, "work_of_separation_J_m2": 3.37, "work_of_parting_one_layer_within_the_wire_J_m2": 2.93, "found_by": "learned potentials' searches over translations and the number of the wire's atoms, with the lowest forms relaxed in r²SCAN. The orientation and termination were chosen, and the interface was kept sharp."}, "doubts": ["Some of these results are doubtful; see the notes after them."], "in_the_perfect_crystal": [{"defect": "In on a site", "searched": {"PET-MAD": {"starts": 5, "forms": 1}, "r²SCAN": {"forms": 1}}, "forms": [{"form": "A", "In": {"neighbours_A": {"Cu": [2.61, 2.61, 2.61, 2.61, 2.61, 2.62, 2.62, 2.62, 2.62, 2.62, 2.62, 2.62]}, "next_atom_beyond_those_A": 3.58, "Voronoi_volume_A3": 12.6, "from_the_nearest_Cu_site_A": 0.0, "Bader_charge_e": 0.42}, "over_the_lowest_form_eV": {"r²SCAN": 0.0}}], "lowest_form_over_the_lowest_state_of_In_here_eV": {"r²SCAN": 0.0, "PBEsol": 0.0, "RPBE": 0.0}}, {"defect": "In in place of Cu, with one Cu vacancy", "searched": {"PET-MAD": {"starts": 20, "forms": 5, "paths": 9}, "r²SCAN": {"forms": 2, "paths": 2, "further_tops_looked_at": 1}}, "forms": [{"form": "A", "In": {"neighbours_A": {"Cu": [2.56, 2.56, 2.56, 2.56, 2.61, 2.61, 2.69, 2.69, 2.69, 2.69, 2.76]}, "next_atom_beyond_those_A": 3.38, "Voronoi_volume_A3": 14.1, "from_the_nearest_Cu_site_A": 0.22, "Bader_charge_e": 0.43}, "emptiest_Cu_site_before_it_was_emptied": {"neighbours_A": {"Cu": [2.53, 2.53, 2.53, 2.53, 2.53, 2.53, 2.53, 2.53, 2.53, 2.53, 2.53, 2.53]}, "next_atom_beyond_those_A": 3.58, "Voronoi_volume_A3": 11.4}, "nearest_atom_to_that_site_now_A": 2.31, "In_to_that_A": 2.31, "over_the_lowest_form_eV": {"r²SCAN": 0.0}}, {"form": "B", "In": {"neighbours_A": {"Cu": [2.61, 2.61, 2.61, 2.61, 2.61, 2.62, 2.62, 2.62, 2.62, 2.62, 2.62, 2.62]}, "next_atom_beyond_those_A": 3.56, "Voronoi_volume_A3": 12.7, "from_the_nearest_Cu_site_A": 0.02, "Bader_charge_e": 0.42}, "emptiest_Cu_site_before_it_was_emptied": {"neighbours_A": {"Cu": [2.53, 2.53, 2.53, 2.53, 2.53, 2.53, 2.53, 2.53, 2.53, 2.53, 2.53, 2.53]}, "next_atom_beyond_those_A": 3.58, "Voronoi_volume_A3": 11.4}, "nearest_atom_to_that_site_now_A": 2.43, "In_to_that_A": 4.36, "over_the_lowest_form_eV": {"r²SCAN": 0.29}}], "lowest_form_over_the_lowest_state_of_In_here_eV": {"r²SCAN": 0.86, "PBEsol": 0.96, "RPBE": 0.75}, "main_hops": [{"hop": 1, "between_forms": ["A", "A"], "atoms_that_move_A": [["In", 2.09]], "In_at_the_top": {"neighbours_A": {"Cu": [2.46, 2.46, 2.46, 2.46, 2.78, 2.79, 2.79, 2.79]}, "next_atom_beyond_those_A": 3.32, "Voronoi_volume_A3": 15.6, "Bader_charge_e": 0.5}, "top_over_its_two_ends_eV": {"r²SCAN": [0.43, 0.43]}, "top_over_the_lowest_form_eV": {"r²SCAN": 0.43}}, {"hop": 2, "between_forms": ["A", "B"], "atoms_that_move_A": [["Cu", 2.42]], "Cu_at_the_top": {"neighbours_A": {"Cu": [2.34, 2.34, 2.34, 2.35]}, "next_atom_beyond_those_A": 2.74, "Voronoi_volume_A3": 14.5, "Bader_charge_e": 0.07}, "top_over_its_two_ends_eV": {"r²SCAN": [0.83, 0.54]}, "top_over_the_lowest_form_eV": {"r²SCAN": 0.83}}], "lowest_route_in_any_direction": {"hops_in_a_repeat": 7, "repeat_A": 2.53, "highest_hop": 2, "migration_barrier_eV": {"r²SCAN": 0.83, "PBEsol": 0.84, "RPBE": 0.71}}}, {"defect": "In as an interstitial, or on a site beside an interstitial Cu atom", "not_calculated": "The learned potential put this defect's forms, and any routes that it found, over 1 eV above another's."}], "at_the_interface": [{"defect": "In on a site", "searched": {"PET-MAD": {"starts": 20, "forms": 4}, "r²SCAN": {"forms": 3}}, "forms": [{"form": "A", "In": {"height_A": -1.08, "neighbours_A": {"Cu": [2.53, 2.62, 2.62, 2.62, 2.64, 2.65, 2.66, 2.67, 2.71], "Ti": [2.72, 3.05, 3.06]}, "next_atom_beyond_those_A": 3.51, "Voronoi_volume_A3": 14.0, "from_the_nearest_Cu_site_A": 0.1}, "over_the_lowest_form_eV": {"r²SCAN": 0.0}}, {"form": "B", "In": {"height_A": -1.1, "neighbours_A": {"Cu": [2.53, 2.53, 2.53, 2.66, 2.66, 2.66, 2.69, 2.69, 2.69], "Ti": [2.87, 2.88, 2.88]}, "next_atom_beyond_those_A": 3.61, "Voronoi_volume_A3": 13.6, "from_the_nearest_Cu_site_A": 0.03}, "over_the_lowest_form_eV": {"r²SCAN": 0.03}}, {"form": "C", "In": {"height_A": -3.18, "neighbours_A": {"Cu": [2.58, 2.58, 2.59, 2.62, 2.62, 2.62, 2.64, 2.64, 2.64, 2.65, 2.65, 2.65]}, "next_atom_beyond_those_A": 3.59, "Voronoi_volume_A3": 12.7, "from_the_nearest_Cu_site_A": 0.05}, "over_the_lowest_form_eV": {"r²SCAN": 0.08}}], "lowest_form_over_the_lowest_state_of_In_here_eV": {"r²SCAN": 0.0, "PBEsol": 0.0, "RPBE": 0.0}}, {"defect": "In in place of Cu, with one Cu vacancy", "searched": {"PET-MAD": {"starts": 96, "forms": 52, "paths": 198}, "r²SCAN": {"forms": 12, "paths": 19, "further_tops_looked_at": 19}}, "forms": [{"form": "A", "In": {"height_A": -1.09, "neighbours_A": {"Cu": [2.56, 2.59, 2.6, 2.62, 2.62, 2.64, 2.77, 2.86], "Ti": [2.81, 2.82]}, "next_atom_beyond_those_A": 3.17, "Voronoi_volume_A3": 15.0, "from_the_nearest_Cu_site_A": 0.51, "moment_muB": 0.0}, "emptiest_Cu_site_before_it_was_emptied": {"height_A": -1.15, "neighbours_A": {"Cu": [2.42, 2.5, 2.53, 2.53, 2.54, 2.54, 2.54, 2.58, 2.64], "Ti": [2.49]}, "next_atom_beyond_those_A": 3.13, "Voronoi_volume_A3": 12.5}, "nearest_atom_to_that_site_now_A": 1.91, "In_to_that_A": 1.91, "over_the_lowest_form_eV": {"r²SCAN": 0.0}}, {"form": "B", "In": {"height_A": -1.08, "neighbours_A": {"Cu": [2.58, 2.59, 2.59, 2.6, 2.65, 2.69, 2.7, 2.75], "Ti": [2.76, 2.9, 3.12]}, "next_atom_beyond_those_A": 3.25, "Voronoi_volume_A3": 14.8, "from_the_nearest_Cu_site_A": 0.41, "moment_muB": 0.01}, "emptiest_Cu_site_before_it_was_emptied": {"height_A": -1.15, "neighbours_A": {"Cu": [2.42, 2.5, 2.53, 2.53, 2.54, 2.54, 2.54, 2.58, 2.64], "Ti": [2.49]}, "next_atom_beyond_those_A": 3.13, "Voronoi_volume_A3": 12.5}, "nearest_atom_to_that_site_now_A": 1.92, "In_to_that_A": 2.27, "over_the_lowest_form_eV": {"r²SCAN": 0.04}}, {"form": "C", "In": {"height_A": -1.08, "neighbours_A": {"Cu": [2.59, 2.59, 2.6, 2.6, 2.61, 2.65, 2.76, 2.77], "Ti": [2.75, 2.9, 3.12, 3.24]}, "next_atom_beyond_those_A": 3.37, "Voronoi_volume_A3": 14.8, "from_the_nearest_Cu_site_A": 0.42, "moment_muB": 0.01}, "emptiest_Cu_site_before_it_was_emptied": {"height_A": -1.15, "neighbours_A": {"Cu": [2.42, 2.5, 2.53, 2.53, 2.54, 2.54, 2.54, 2.58, 2.64], "Ti": [2.49]}, "next_atom_beyond_those_A": 3.13, "Voronoi_volume_A3": 12.5}, "nearest_atom_to_that_site_now_A": 1.93, "In_to_that_A": 2.27, "over_the_lowest_form_eV": {"r²SCAN": 0.04}}, {"form": "D", "In": {"height_A": -1.13, "neighbours_A": {"Cu": [2.52, 2.52, 2.52, 2.63, 2.63, 2.64, 2.93, 2.93, 2.93], "Ti": [2.86, 2.87, 2.87]}, "next_atom_beyond_those_A": 3.58, "Voronoi_volume_A3": 14.2, "from_the_nearest_Cu_site_A": 0.05}, "emptiest_Cu_site_before_it_was_emptied": {"height_A": -1.08, "neighbours_A": {"Cu": [2.42, 2.42, 2.42, 2.59, 2.59, 2.59, 2.64, 2.64, 2.64], "Ti": [2.75, 2.75, 2.75]}, "next_atom_beyond_those_A": 3.63, "Voronoi_volume_A3": 12.3}, "nearest_atom_to_that_site_now_A": 2.12, "In_to_that_A": 5.05, "over_the_lowest_form_eV": {"r²SCAN": 0.78}}, {"form": "E", "In": {"height_A": -1.11, "neighbours_A": {"Cu": [2.53, 2.61, 2.62, 2.63, 2.65, 2.67, 2.67, 2.68, 2.7], "Ti": [2.72, 3.03, 3.04]}, "next_atom_beyond_those_A": 3.48, "Voronoi_volume_A3": 14.0, "from_the_nearest_Cu_site_A": 0.11}, "emptiest_Cu_site_before_it_was_emptied": {"height_A": -3.23, "neighbours_A": {"Cu": [2.51, 2.51, 2.51, 2.53, 2.53, 2.53, 2.54, 2.54, 2.54, 2.55, 2.55, 2.55]}, "next_atom_beyond_those_A": 3.57, "Voronoi_volume_A3": 11.5}, "nearest_atom_to_that_site_now_A": 2.29, "In_to_that_A": 4.31, "over_the_lowest_form_eV": {"r²SCAN": 0.81}}], "main_hops": [{"hop": 1, "between_forms": ["A", "D"], "atoms_that_move_A": [["Cu", 2.46], ["Cu", 2.28]], "Cu_at_the_top": {"height_A": -1.16, "neighbours_A": {"Cu": [2.46, 2.48, 2.5, 2.53, 2.56, 2.58, 2.71], "In": [2.51], "Ti": [2.53]}, "next_atom_beyond_those_A": 3.12, "Voronoi_volume_A3": 13.3}, "top_over_its_two_ends_eV": {"r²SCAN": [0.83, 0.05]}, "top_over_the_lowest_form_eV": {"r²SCAN": 0.83}}, {"hop": 2, "between_forms": ["C", "E"], "atoms_that_move_A": [["In", 2.26], ["Cu", 2.22]], "In_at_the_top": {"height_A": -1.15, "neighbours_A": {"Cu": [2.53, 2.58, 2.59, 2.64, 2.67, 2.68, 2.69, 2.71, 2.87], "Ti": [2.77, 2.94, 3.01]}, "next_atom_beyond_those_A": 3.42, "Voronoi_volume_A3": 14.2, "moment_muB": 0.0}, "top_over_its_two_ends_eV": {"r²SCAN": [0.79, 0.03]}, "top_over_the_lowest_form_eV": {"r²SCAN": 0.83}}, {"hop": 3, "between_forms": ["one that isn't listed", "E"], "atoms_that_move_A": [["Cu", 2.22]], "Cu_at_the_top": {"height_A": -1.72, "neighbours_A": {"Cu": [2.37, 2.4, 2.4, 2.41, 2.52, 2.65, 3.01, 3.02, 3.03], "Ti": [2.68], "In": [2.83]}, "next_atom_beyond_those_A": 3.69, "Voronoi_volume_A3": 14.0}, "top_over_the_lowest_form_eV": {"r²SCAN": 0.84}}, {"hop": 4, "between_forms": ["one that isn't listed", "E"], "atoms_that_move_A": [["Cu", 2.29], ["Cu", 1.43], ["Cu", 1.28], ["Cu", 0.82]], "Cu_at_the_top": {"height_A": -1.75, "neighbours_A": {"Cu": [2.37, 2.39, 2.4, 2.41, 2.54, 2.66, 2.97, 3.02, 3.03], "Ti": [2.68], "In": [2.85]}, "next_atom_beyond_those_A": 3.65, "Voronoi_volume_A3": 14.0, "moment_muB": 0.01}, "top_over_the_lowest_form_eV": {"r²SCAN": 0.85}}], "lowest_route_along_[-101]": {"hops_in_a_repeat": 18, "repeat_A": {"[-101]": 5.06, "[1-21]": 0.0}, "highest_hop": 4, "migration_barrier_eV": {"r²SCAN": 0.85, "PBEsol": 0.83, "RPBE": 0.66}}, "lowest_route_along_[1-21]": {"hops_in_a_repeat": 18, "repeat_A": {"[-101]": 2.53, "[1-21]": 4.38}, "highest_hop": 4, "migration_barrier_eV": {"r²SCAN": 0.85, "PBEsol": 0.83, "RPBE": 0.66}}}, {"defect": "In as an interstitial, or on a site beside an interstitial Cu atom", "searched": {"PET-MAD": {"starts": 117, "forms": 30, "paths": 307}, "r²SCAN": {"forms": 5, "paths": 2, "further_tops_looked_at": 1}}, "forms": [{"form": "A", "In": {"height_A": -1.0, "neighbours_A": {"Cu": [2.58, 2.58, 2.62, 2.63, 2.64, 2.65, 2.66, 2.77, 2.77], "Ti": [2.77, 2.93, 3.1]}, "next_atom_beyond_those_A": 3.6, "Voronoi_volume_A3": 14.4, "from_the_nearest_Cu_site_A": 0.2}, "Cu_atom_farthest_off_a_site": {"height_A": 0.41, "neighbours_A": {"Ti": [2.3, 2.32, 2.33], "Cu": [2.3, 2.31, 2.37]}, "next_atom_beyond_those_A": 2.77, "Voronoi_volume_A3": 12.3, "from_the_nearest_Cu_site_A": 2.06}, "In_to_that_A": 4.31, "host_atoms_well_off_their_sites": 1, "over_the_lowest_form_eV": {"r²SCAN": 0.0}}, {"form": "B", "In": {"height_A": -1.03, "neighbours_A": {"Cu": [2.58, 2.58, 2.58, 2.62, 2.68, 2.7, 2.73, 2.73, 2.75, 2.84], "Ti": [2.85, 2.89, 2.99]}, "next_atom_beyond_those_A": 3.68, "Voronoi_volume_A3": 14.0, "from_the_nearest_Cu_site_A": 0.22}, "Cu_atom_farthest_off_a_site": {"height_A": 0.34, "neighbours_A": {"Cu": [2.3, 2.32, 2.43], "Ti": [2.32, 2.36, 2.37]}, "next_atom_beyond_those_A": 2.84, "Voronoi_volume_A3": 12.5, "from_the_nearest_Cu_site_A": 1.98}, "In_to_that_A": 2.84, "host_atoms_well_off_their_sites": 1, "over_the_lowest_form_eV": {"r²SCAN": 0.01}}, {"form": "C", "In": {"height_A": -1.05, "neighbours_A": {"Cu": [2.57, 2.57, 2.58, 2.61, 2.71, 2.71, 2.72, 2.72, 2.73, 2.86], "Ti": [2.85, 2.89, 3.01]}, "next_atom_beyond_those_A": 3.6, "Voronoi_volume_A3": 14.0, "from_the_nearest_Cu_site_A": 0.17}, "Cu_atom_farthest_off_a_site": {"height_A": 0.37, "neighbours_A": {"Cu": [2.3, 2.32, 2.43], "Ti": [2.31, 2.36, 2.36]}, "next_atom_beyond_those_A": 2.86, "Voronoi_volume_A3": 12.4, "from_the_nearest_Cu_site_A": 1.99}, "In_to_that_A": 2.86, "host_atoms_well_off_their_sites": 1, "over_the_lowest_form_eV": {"r²SCAN": 0.08}}, {"form": "D", "In": {"height_A": -1.07, "neighbours_A": {"Cu": [2.55, 2.58, 2.59, 2.59, 2.6, 2.63, 2.69, 2.72, 2.76, 2.78], "Ti": [2.89, 2.96]}, "next_atom_beyond_those_A": 3.29, "Voronoi_volume_A3": 13.9, "from_the_nearest_Cu_site_A": 0.24}, "Cu_atom_farthest_off_a_site": {"height_A": 0.51, "neighbours_A": {"Ti": [2.26, 2.32, 2.42, 2.73], "Cu": [2.3, 2.38], "In": [2.55]}, "next_atom_beyond_those_A": 2.93, "Voronoi_volume_A3": 12.7, "from_the_nearest_Cu_site_A": 2.09}, "In_to_that_A": 2.55, "host_atoms_well_off_their_sites": 2, "over_the_lowest_form_eV": {"r²SCAN": 0.27}}], "main_hops": [{"hop": 1, "between_forms": ["D", "D"], "atoms_that_move_A": [["Cu", 2.42], ["Cu", 2.3], ["In", 2.15]], "In_at_the_top": {"height_A": -1.22, "neighbours_A": {"Cu": [2.46, 2.53, 2.55, 2.55, 2.59, 2.59, 2.69, 2.69]}, "next_atom_beyond_those_A": 2.96, "Voronoi_volume_A3": 14.1}, "top_over_its_two_ends_eV": {"r²SCAN": [0.86, 0.86]}, "top_over_the_lowest_form_eV": {"r²SCAN": 1.13}}], "lowest_route_along_[-101]": {"hops_in_a_repeat": 4, "repeat_A": {"[-101]": 2.53, "[1-21]": 4.38}, "highest_hop": 1, "migration_barrier_eV": {"r²SCAN": 1.13, "PBEsol": 1.11, "RPBE": 0.85}}, "lowest_route_along_[1-21]": {"hops_in_a_repeat": 4, "repeat_A": {"[-101]": 2.53, "[1-21]": 4.38}, "highest_hop": 1, "migration_barrier_eV": {"r²SCAN": 1.13, "PBEsol": 1.11, "RPBE": 0.85}}}], "result": {"in the perfect crystal": {"carried_in_r²SCAN_by": "In in place of Cu, with one Cu vacancy", "activation_energy_eV": {"r²SCAN": 1.69, "PBEsol": 1.79, "RPBE": 1.46}}, "along [-101]": {"carried_in_r²SCAN_by": "In in place of Cu, with one Cu vacancy", "activation_energy_eV": {"r²SCAN": 1.18, "PBEsol": 1.26, "RPBE": 1.03}}, "along [1-21]": {"carried_in_r²SCAN_by": "In in place of Cu, with one Cu vacancy", "activation_energy_eV": {"r²SCAN": 1.18, "PBEsol": 1.26, "RPBE": 1.03}}, "segregation_energy_eV_negative_if_bound": {"r²SCAN": -0.11, "PBEsol": -0.15, "RPBE": -0.15}, "easiest_top_over_the_lowest_state_in_the_perfect_crystal_eV": {"r²SCAN": 1.07, "PBEsol": 1.11, "RPBE": 0.88}, "easiest_direction_less_the_perfect_crystal_eV": {"r²SCAN": -0.52, "PBEsol": -0.54, "RPBE": -0.43}, "agreement": "The methods agree on the sign. In r²SCAN, PBEsol and RPBE the activation energy is lower along the interface. They span 0.11 eV, or 20% of the largest.", "with_the_segregation_energy_counted": {"about": "That difference plus the segregation energy is the change in the activation energy of the flux of In, while it's dilute and in equilibrium with the perfect crystal. A strongly bound one soon fills its sites, and then gains less.", "easiest_direction_less_the_perfect_crystal_eV": {"r²SCAN": -0.62, "PBEsol": -0.69, "RPBE": -0.59}, "agreement": "The methods agree on the sign. In r²SCAN, PBEsol and RPBE that flux has a lower activation energy along the interface. They span 0.10 eV, or 14% of the largest."}, "log10_rates": {"about": "The common logarithm of (kT/h) exp(−E/kT), per second, with that activation energy as E. The prefactor is assumed, and entropies and correlation are left out, so it may be off by a few powers of ten.", "at_100_C": {"easiest direction": {"r²SCAN": -3.0, "PBEsol": -4.1, "RPBE": -1.0, "spread": 3.1}, "perfect crystal": {"r²SCAN": -9.9, "PBEsol": -11.3, "RPBE": -6.8, "spread": 4.5}}, "at_400_C": {"easiest direction": {"r²SCAN": 4.3, "PBEsol": 3.7, "RPBE": 5.4, "spread": 1.7}, "perfect crystal": {"r²SCAN": 0.5, "PBEsol": -0.3, "RPBE": 2.2, "spread": 2.5}}}}, "structures": {"of": "In in place of Cu, with one Cu vacancy, at the interface, relaxed in r²SCAN", "cell_A": [[7.5846, 4.379, 0.0], [-7.5846, 4.379, 0.0], [0.0, 0.0, 23.9018]], "interface_at_z_A": 11.95, "symbols": "Ti Ti Ti Ti Ti Ti Ti Ti Ti Cu Cu Cu Cu Cu Cu Cu Cu Cu Cu Cu Cu Ti Ti Ti Ti Ti Ti Ti Ti Ti Ti Ti Ti Ti Ti Ti Ti Ti Ti Ti Ti Ti Ti Ti Ti Ti Ti Ti Cu Cu Cu Cu Cu Cu Cu Cu Cu Cu Cu Cu Cu Cu Cu Cu Cu Cu Cu Cu Cu Cu Cu Cu Cu Cu Cu Cu Cu Cu Cu Cu Cu Cu Cu Cu Cu Cu Cu Cu Cu Cu Cu Cu Cu Cu Cu Cu Cu Cu Cu Cu Cu Cu Cu Cu Cu Cu Cu Cu Cu Cu Cu Cu Cu Cu Cu Cu Cu Cu In", "lowest_form_A": [[1.73, 2.94, 19.98], [-0.8, 1.48, 19.98], [1.73, 0.02, 19.99], [-0.8, 7.32, 19.98], [-3.32, 5.86, 19.98], [-0.8, 4.4, 19.99], [4.26, 7.32, 19.98], [1.73, 5.86, 19.98], [4.26, 4.4, 19.99], [0.47, 2.21, 22.22], [1.73, 0.02, 22.43], [4.26, 0.02, 22.22], [3.0, 2.22, 22.22], [-2.05, 6.59, 22.22], [-0.8, 4.4, 22.43], [1.73, 4.4, 22.22], [0.47, 6.6, 22.22], [3.0, 6.59, 22.22], [4.26, 4.4, 22.43], [6.78, 4.4, 22.22], [5.52, 6.6, 22.22], [2.7, 1.37, 13.25], [0.1, -0.13, 13.22], [0.16, 2.77, 12.63], [1.7, 2.89, 15.28], [-0.72, 1.48, 15.27], [1.79, -0.08, 15.42], [2.59, 1.45, 17.75], [0.07, -0.0, 17.75], [0.07, 2.92, 17.71], [0.11, 5.7, 13.11], [-2.35, 4.26, 13.1], [-2.45, 7.28, 13.08], [-0.79, 7.21, 15.37], [-3.2, 5.8, 15.37], [-0.69, 4.23, 15.26], [0.05, 5.81, 17.74], [-2.43, 4.38, 17.74], [-2.47, 7.31, 17.78], [5.15, 5.78, 13.12], [2.64, 4.33, 13.12], [2.6, 7.28, 13.1], [4.25, 7.27, 15.35], [1.79, 5.84, 15.35], [4.33, 4.29, 15.35], [5.12, 5.82, 17.74], [2.61, 4.38, 17.75], [2.59, 7.31, 17.77], [1.71, 1.55, 0.48], [0.46, 3.71, 0.49], [-2.1, 3.71, 0.49], [-0.82, 1.53, 0.44], [2.96, 0.84, 2.53], [1.69, 3.02, 2.56], [-0.84, 3.03, 2.54], [0.42, 0.84, 2.53], [4.2, 0.15, 4.59], [2.94, 2.34, 4.61], [0.4, 2.34, 4.61], [1.67, 0.15, 4.59], [-2.14, 3.84, 6.66], [-0.9, 1.66, 6.66], [1.65, 1.65, 6.66], [0.39, 3.82, 6.71], [-0.88, 3.14, 8.78], [0.31, 0.96, 8.65], [2.93, 0.98, 8.69], [1.62, 3.12, 8.84], [4.12, 0.3, 10.85], [2.98, 2.62, 10.97], [-0.82, 5.92, 0.48], [-2.06, 8.09, 0.49], [-4.63, 8.09, 0.49], [-3.35, 5.91, 0.44], [0.43, 5.22, 2.54], [-0.84, 7.41, 2.55], [-3.37, 7.4, 2.54], [-2.1, 5.22, 2.53], [1.67, 4.52, 4.62], [0.41, 6.71, 4.6], [-2.12, 6.72, 4.6], [-0.85, 4.52, 4.61], [-4.68, 8.2, 6.69], [-3.39, 6.03, 6.66], [-0.87, 6.03, 6.66], [-2.14, 8.22, 6.67], [-3.42, 7.53, 8.75], [-2.14, 5.31, 8.71], [0.37, 5.34, 8.75], [-0.88, 7.54, 8.72], [-2.11, 6.76, 10.71], [-0.9, 4.63, 10.85], [1.54, 4.68, 10.86], [0.36, 6.89, 10.86], [4.24, 5.92, 0.48], [2.99, 8.09, 0.49], [0.43, 8.09, 0.48], [1.71, 5.91, 0.45], [5.48, 5.22, 2.54], [4.22, 7.41, 2.55], [1.69, 7.41, 2.53], [2.95, 5.22, 2.54], [6.72, 4.53, 4.6], [5.45, 6.72, 4.6], [2.93, 6.72, 4.6], [4.19, 4.52, 4.61], [0.39, 8.22, 6.63], [1.65, 6.02, 6.66], [4.16, 6.02, 6.67], [2.92, 8.22, 6.64], [1.64, 7.53, 8.69], [2.88, 5.29, 8.73], [5.4, 5.35, 8.76], [4.18, 7.53, 8.71], [2.93, 6.77, 10.71], [4.13, 4.68, 10.88], [6.51, 4.67, 10.92], [5.43, 6.93, 10.85], [1.51, 0.49, 10.86]], "top_of_the_easiest_route_A": [[1.73, 2.94, 19.98], [-0.8, 1.48, 19.98], [1.73, 0.02, 19.99], [-0.8, 7.32, 19.98], [-3.32, 5.86, 19.98], [-0.8, 4.4, 19.99], [4.26, 7.32, 19.98], [1.73, 5.86, 19.98], [4.26, 4.4, 19.99], [0.47, 2.21, 22.22], [1.73, 0.02, 22.43], [4.26, 0.02, 22.22], [3.0, 2.22, 22.22], [-2.05, 6.59, 22.22], [-0.8, 4.4, 22.43], [1.73, 4.4, 22.22], [0.47, 6.6, 22.22], [3.0, 6.59, 22.22], [4.26, 4.4, 22.43], [6.78, 4.4, 22.22], [5.52, 6.6, 22.22], [2.44, 1.41, 13.15], [-0.11, -0.04, 12.82], [-0.1, 2.95, 13.27], [1.71, 2.95, 15.37], [-0.87, 1.38, 15.31], [1.55, 0.0, 15.31], [2.54, 1.45, 17.75], [0.02, 0.01, 17.73], [0.01, 2.94, 17.75], [-0.09, 5.82, 13.16], [-2.54, 4.38, 13.09], [-2.64, 7.3, 13.16], [-0.85, 7.36, 15.3], [-3.4, 5.79, 15.36], [-0.94, 4.42, 15.41], [0.01, 5.85, 17.76], [-2.5, 4.39, 17.78], [-2.52, 7.32, 17.74], [4.94, 5.82, 13.14], [2.5, 4.36, 13.06], [2.43, 7.29, 13.14], [4.21, 7.34, 15.35], [1.66, 5.78, 15.35], [4.12, 4.4, 15.38], [5.07, 5.84, 17.75], [2.55, 4.39, 17.76], [2.53, 7.33, 17.74], [1.79, 1.51, 0.48], [0.54, 3.68, 0.47], [-2.03, 3.68, 0.49], [-0.74, 1.5, 0.44], [3.09, 0.77, 2.52], [1.83, 2.96, 2.53], [-0.7, 2.96, 2.52], [0.56, 0.77, 2.52], [4.39, 0.06, 4.61], [3.15, 2.24, 4.57], [0.61, 2.25, 4.56], [1.87, 0.04, 4.57], [-1.89, 3.72, 6.66], [-0.61, 1.53, 6.61], [1.94, 1.52, 6.58], [0.66, 3.72, 6.64], [-0.58, 3.01, 8.69], [0.73, 0.78, 8.55], [3.21, 0.8, 8.72], [2.03, 2.97, 8.62], [2.07, -0.15, 10.87], [4.48, -0.02, 10.7], [3.44, 2.24, 10.88], [-0.74, 5.89, 0.49], [-1.99, 8.06, 0.48], [-4.55, 8.05, 0.49], [-3.27, 5.87, 0.44], [0.57, 5.15, 2.53], [-0.7, 7.34, 2.56], [-3.22, 7.34, 2.52], [-1.97, 5.15, 2.54], [1.88, 4.43, 4.59], [0.61, 6.61, 4.61], [-1.92, 6.62, 4.62], [-0.66, 4.43, 4.6], [-4.36, 8.09, 6.63], [-3.13, 5.91, 6.69], [-0.62, 5.91, 6.7], [-1.85, 8.09, 6.68], [-2.98, 7.37, 8.77], [-1.82, 5.18, 8.75], [0.66, 5.18, 8.73], [-0.49, 8.33, 10.2], [-1.7, 6.44, 10.96], [-0.51, 4.36, 10.93], [2.04, 4.37, 10.63], [0.88, 6.48, 10.94], [4.31, 5.89, 0.48], [3.06, 8.05, 0.48], [0.5, 8.05, 0.49], [1.78, 5.87, 0.44], [5.63, 5.16, 2.52], [4.35, 7.34, 2.54], [1.82, 7.33, 2.53], [3.09, 5.15, 2.53], [6.93, 4.43, 4.59], [5.67, 6.63, 4.58], [3.13, 6.62, 4.6], [4.42, 4.44, 4.58], [0.64, 8.05, 6.65], [1.91, 5.89, 6.68], [4.45, 5.91, 6.63], [3.15, 8.09, 6.67], [1.9, 7.33, 8.75], [3.26, 5.16, 8.69], [5.74, 5.22, 8.68], [4.45, 7.35, 8.71], [3.37, 6.46, 10.88], [4.69, 4.36, 10.9], [5.8, 6.61, 10.86], [0.79, 2.04, 10.82]]}, "notes_on_the_results": {"doubts": ["For In as an interstitial, or on a site beside an interstitial Cu atom, at the interface: in this narrow cell its displaced atoms can form a row that closes on its own image, which is no lone defect. Such forms were set aside, with the hops whose proposed paths pass them, though one such form lies 0.78 eV lower in r²SCAN, at the relaxations' settings. ", "For In as an interstitial, or on a site beside an interstitial Cu atom, at the interface: the host can rebuild around it into a structure that is 0.13 eV lower in r²SCAN, at the relaxations' settings. That was set aside, so its forms here are only metastable, and a route through rebuilt ones might have a lower top.", "For In as an interstitial, or on a site beside an interstitial Cu atom, at the interface: its highest hop along [-101] moves 3 atoms at once, by 6.9 Å in all, in a cell only 8.8 Å wide, so its barrier may depend on that width.", "For In as an interstitial, or on a site beside an interstitial Cu atom, at the interface: its highest hop along [1-21] moves 3 atoms at once, by 6.9 Å in all, in a cell only 8.8 Å wide, so its barrier may depend on that width."]}, "run_times": ["search for forms and paths on the learned potential PET-MAD, 36 runs (107 to 121 atoms): 1 to 5,518 s each on 8 vCPUs (AMD EPYC, AMD EPYC 9755, Intel Xeon).", "search for forms and paths on the learned potential PET-MAD, 6 runs (119 to 121 atoms): 37 to 1,367 s each on 16 vCPUs (AMD EPYC, AMD EPYC 9755, Intel Xeon).", "force constants on the learned potential PET-MAD, from which DFT's optimiser starts, 25 runs (119 to 121 atoms): 33 to 207 s each on 8 vCPUs (AMD EPYC, AMD EPYC 9755, Intel Xeon).", "r²SCAN relaxations of forms, paths and saddles in the DFT code, 38 runs (119 to 121 atoms): 14 to 186 s each on one H100.", "r²SCAN single point, with a search for lower electronic states, in the DFT code, 18 runs (107 to 121 atoms): 34 to 144 s each on one H100.", "PBEsol stresses of the perfect crystal, for its lattice, in the DFT code (1 atoms): 4 s on 16 vCPUs (AMD EPYC).", "PBEsol single point, with a search for lower electronic states, in the DFT code, 9 runs (119 to 121 atoms): 23 to 28 s each on one H100.", "RPBE stresses of the perfect crystal, for its lattice, in the DFT code (1 atoms): 5 s on 16 vCPUs (AMD EPYC).", "RPBE single point, with a search for lower electronic states, in the DFT code, 9 runs (119 to 121 atoms): 27 to 36 s each on one H100.", "r²SCAN single point, with a search for lower electronic states, in the DFT code, 5 runs (107 to 120 atoms): 30 to 58 s each on one H200.", "PBEsol single point, with a search for lower electronic states, in the DFT code (120 atoms): 21 s on one H200.", "RPBE single point, with a search for lower electronic states, in the DFT code (120 atoms): 23 s on one H200.", "r²SCAN relaxations of forms, paths and saddles in the DFT code, 5 runs (107 to 108 atoms): 109 to 259 s each on 8 vCPUs (AMD EPYC).", "PBEsol single point, with a search for lower electronic states, in the DFT code, 4 runs (107 to 108 atoms): 311 to 441 s each on 8 vCPUs (AMD EPYC).", "RPBE single point, with a search for lower electronic states, in the DFT code, 4 runs (107 to 108 atoms): 323 to 346 s each on 8 vCPUs (AMD EPYC).", "r²SCAN single point, with a search for lower electronic states, in the DFT code (108 atoms): 371 s on 16 vCPUs (AMD EPYC)."]}